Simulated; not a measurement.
{"formula": "Ti2SbSe6", "space_group": "C2/m", "property": "optical response and colour of a metal", "method": {"name": "r²SCAN+rVV10", "program": "dft", "known_error": "In our tests on 21 metals, its reflectance near 633 nm missed the measured one by 4 percentage points in the median, but by 19 to 28 in copper, TiN and AuAl₂, and in an earlier test by 38 in VN."}, "notes": ["The spectrum is that of independent particles, without local fields or spin–orbit coupling. The free electrons' damping isn't calculated, but taken as 0.1 eV. The transitions between bands are smeared by 0.1 eV, and their lifetimes, which would smooth peaks and dips, are left out.", "A reflectance is a flat surface's at normal incidence, and the colour is that of its mirror reflection in daylight. They and ε are means over polarisations. The film is free-standing and has that mean ε, and the sunlight is AM1.5G. The sphere is far smaller than the wavelength, and a value for a range is a mean over photon energy. The dip is the lowest clear local minimum from 390 to 750 nm, and its place is only rough.", "Local fields would change ε most for light polarised perpendicular to its layers.", "The lowest plasmon is taken as the first energy at which ε₁ rises through zero with an ε₂ under 2, or under 5 if that zero is sharp. The strongest peak of energy loss can lie far higher."], "structure": {"cell": {"a": 16.59, "b": 3.631, "c": 7.496, "beta": 104.73}, "sites": [["Ti", "4i", 0.326, 0, 0.6539], ["Sb", "2a", 0, 0, 0], ["Se", "4i", 0.1699, 0, 0.1014], ["Se", "4i", 0.17, 0, 0.5882], ["Se", "4i", 0.4891, 0, 0.7265]], "relaxed_in": "r²SCAN+rVV10", "starting_structure": "a calculated one from the Alexandria database"}, "values": {"unscreened_plasma_energy_of_free_electrons_eV": 1.86, "least_unscreened_plasma_energy_over_polarisations_eV": 0.57, "polarisation_of_plasmon_and_onset": "in the direction in which the crystal conducts best", "lowest_plasmon_eV": 7.53, "interband_onset_eV": null, "reflectance_percent": {"450 nm": 31, "550 nm": 29, "633 nm": 34, "650 nm": 34}, "permittivity_at_633_nm": {"ε1": 5.1, "ε2": 7.7}, "dip_in_reflectance": {"wavelength_nm": 510, "reflectance_percent": 27}, "interband_ε2": {"0.5 eV": 8.5, "0.75 eV": 25, "1 eV": 18, "1.25 eV": 9.5, "1.5 eV": 8.3, "2 eV": 7.3, "3 eV": 7.0, "5 eV": 12}, "colour_CIELAB": {"L*": 61, "a*": 6, "b*": -1, "C*": 6}, "sunlight_absorbed_by_an_opaque_piece_percent": 63, "daylight_through_a_10_nm_film_percent": 53, "width_of_hyperbolic_range_eV": 0.0, "absorption_of_a_small_sphere_in_water_um2_per_um3": {"400 to 700 nm": 11, "700 to 1350 nm": 6.7}, "mean_interband_ε2_from_800_to_2500_nm": 15}, "ground_state": {"method": "r²SCAN+rVV10", "program": "dft", "energy_above_hull_meV_per_atom": 35, "magnetic_order": "none"}, "notes_on_the_results": {"notes": ["The free electrons' plasma energy is 1.86 eV (2.5 at 50° from a, 1.9 along b and 0.6 at 36° from c). The plasmon is given for light polarised in the direction in which the crystal conducts best. That polarisation's ε₁ first rises through zero at 0.37 eV, but with an ε₂ of 24 that is too damped to count as a plasmon. The lowest zero that is sharp, or has little loss, is the plasmon at 7.53 eV.", "Up to 8 eV, the mean ε₂ of the transitions between bands has local peaks of 27 at 0.8 eV and 16 at 4.3 eV. For light polarised in the direction in which the crystal conducts best, the ε₂ of the transitions between bands is already over 1 at 0.3 eV, the lowest energy that is looked at, so no onset is given. A clear window, in which it stays under 1 just above the plasmon, is looked for only where the plasmon lies under 5 eV.", "At 633 nm, depending on the polarisation, the reflectance runs from 29 to 36%, a contrast of 7 points.", "Between 0.5 and 5 eV, a small sphere of it in water absorbs with its most prominent peak at 2.08 eV, where its cross-section for each volume is 13 μm² per μm³ and ε is 2.8 + 7.7i for the polarisation that absorbs most. By 5 eV that cross-section has risen further, to 46. The sphere's plasmon needs ε₁ near −3.5 and a small ε₂.", "From 4.33 eV to 5.01 eV, ε₁ is negative for one polarisation and positive for another, and that is the widest of several such stretches. But to count as hyperbolic it has to be larger in size than ε₂ in both, and no such range is 0.05 eV wide. Within that stretch it comes nearest at 4.85 eV, where ε is −1.6 + 9.9i along b and 2.2 + 14i at 31° from a."]}, "run_times": {"this_property": ["r²SCAN+rVV10 single point with independent-particle optics (9 atoms, 288 k-points, 139 bands, k·p interpolation between the k-points): 41 s on 16 vCPUs (AMD EPYC)."]}}